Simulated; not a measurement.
{"formula": "Ce6US12", "space_group": "R-3", "property": "plasma frequency and Fermi velocity", "method": {"name": "r²SCAN+rVV10", "program": "The DFT code and BoltzTraP2 26.3.1", "known_error": "In our tests on 28 metals, its plasma frequencies missed the measured ones by 13% in the median and were mostly too high, most of all in the magnets Fe and FeSn, at 1.7 and 2.6 times the measured."}, "notes": ["BoltzTraP2 interpolated the bands from 222 irreducible k-points. The sums over the Fermi surface are at 300 K, without spin–orbit coupling. The plasma frequency is Drude's, unscreened. All electrons are taken to have one mean free path λ, which isn't calculated. Correlations that make electrons heavier are left out.", "In reality an actinide's 5f bands are much changed by spin–orbit coupling and by correlation, which are left out, so these figures are only a rough guide wherever those bands reach the Fermi level.", "These are the figures of the magnetic order that is given, and can change much with that order.", "Where Ce's 4f states lie at the Fermi level, their correlation can make the real velocity and plasma frequency far lower.", "The remaining notes are on the crystal's structure and ground state.", "r²SCAN leaves the 4f electron of trivalent Ce at the Fermi level, which can make an insulator a metal. A partly filled 4f shell has several states in r²SCAN, and a calculation can end in one that is up to 0.1 eV per atom above the lowest.", "A partly filled 5f shell has several states in r²SCAN, and a calculation can end in one that is up to 0.1 eV per atom above the lowest, with another gap and another ranking of the magnetic orders.", "The ground state's moments on uranium are the spins alone, without the orbital moments that spin–orbit coupling brings. The real moments on uranium, and their order, may be quite different, or they may vanish.", "r²SCAN+rVV10 can give a metal moments that are too large, or that the real one lacks, and can choose the wrong order."], "caution": "Some of these results are doubtful; see the notes after them.", "values": {"plasma_frequency_eV": 0.1, "rms_fermi_velocity_1e5_m_per_s": 0.09, "resistivity_times_mean_free_path_1e-16_ohm_m2": 419, "lowest_plasma_frequency_eV": 0.1, "highest_plasma_frequency_eV": 0.11, "resistivity_times_mean_free_path_along_best_axis_1e-16_ohm_m2": 394, "resistivity_times_mean_free_path_along_worst_axis_1e-16_ohm_m2": 433, "spin_polarisation_of_current_percent": 100}, "structure": {"cell": {"a": 12.23, "c": 11.515}, "sites": [["Ce", "18f", 0.0478, 0.2663, 0.6423], ["U", "3a", 0, 0, 0], ["S", "18f", 0.0337, 0.2195, 0.3966], ["S", "18f", 0.0494, 0.2038, 0.885]], "relaxed_in": "r²SCAN+rVV10", "starting_structure": "a calculated one from the Alexandria database"}, "ground_state": {"method": "r²SCAN+rVV10", "program": "dft", "energy_above_hull_meV_per_atom": 34, "magnetic_order": "ferromagnetic", "kind_of_order_is_decided_in_this_method": false}, "notes_on_the_results": {"notes": ["The plasma frequency is 0.10 eV in the ab plane and 0.11 along c, with a root mean square of 0.10.", "The resistivity times λ is 433 × 10⁻¹⁶ Ω m² in the ab plane and 394 along c, with a harmonic mean of 419.", "The mean plasma frequency is 0.10 eV for the majority spin and 0.00 eV for the minority spin, which add in squares. In these sums the two spins have 1.50 and 0.00 states per eV and atom. With one relaxation time, the current's spin polarisation is 100%, in favour of the majority spin.", "A plasma frequency under 0.2 eV may be mostly the k-mesh's noise.", "The remaining notes are on the crystal's structure and ground state.", "The magnetic order is undecided, since the lowest states are too close to rank with confidence.", "The ground state's Fermi level lies less than 0.1 eV below a gap of about 0.4 eV, with 1 hole between them for every 19 atoms. r²SCAN puts the filled 5f levels of uranium too high and the empty ones too low, which can close a gap, and then makes its magnetic order unreliable."]}, "run_times": {"this_property": ["r²SCAN+rVV10 single point with band energies, 5 runs (19 atoms, 6×6×6 k-mesh, spin-polarised): from 70 s (bands at 32 k-points) to 5.0 min (bands at 320 k-points) on 16 vCPUs, summing to 14 min.", "BoltzTraP2, band interpolation and Boltzmann transport, 3 runs (19 atoms, 7 bands): from 2 s (32 irreducible k-points) to 2 s (222 irreducible k-points) on 4 vCPUs (AMD EPYC), summing to 6 s.", "Together these used 3.8 vCPU-hours."]}}